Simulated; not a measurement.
{"material": "amorphous Bi₅₈W₁₈Nb₁₂Ta₁₂ oxide", "nominal_atomic_percent": {"Bi": 19.27, "Nb": 3.99, "O": 66.78, "Ta": 3.99, "W": 5.98}, "how_its_cells_were_made": "The learned potential PET-MAD-S 1.6 cooled 6 melts of about 100 atoms (starting temperature 3500 to 3900 K) at 76 to 86 K/ps, with its pressure corrected to DFT's, to 45% of their starting temperature, and then to 300 K in a few ps. VASP, in r²SCAN+rVV10 without spin, then relaxed each glass's atoms and volume at 0 K. Springs kept the hot anions from pairing. So fast a quench leaves more disorder than a real glass has, and the composition may really crystallise or unmix.", "cell": "Number 5 of 5. One cell's values scatter about the glass's.", "atoms_in_the_cell": {"Bi": 18, "Nb": 4, "O": 65, "Ta": 4, "W": 6}, "structure": {"method": "A learned potential's quench, last relaxed in r²SCAN+rVV10 by our DFT code.", "cubic_cell_side_angstrom": 11.388, "positions_angstrom": {"Bi": [[11.36, 5.44, 3.21], [5.26, 5.11, 6.49], [2.08, 1.24, 8.86], [3.67, 5.68, 3.03], [10.09, 2.43, 1.42], [4.38, 9.94, 10.59], [8.61, 3.18, 9.2], [1.6, 9.0, 8.72], [7.92, 9.23, 8.11], [10.57, 5.63, 10.89], [1.72, 9.24, 4.11], [3.61, 0.33, 5.64], [10.5, 0.03, 6.56], [10.19, 9.01, 1.6], [2.96, 5.91, 9.63], [1.67, 0.12, 0.93], [2.04, 3.58, 0.41], [7.19, 0.45, 5.24]], "Nb": [[5.0, 1.69, 1.63], [1.9, 2.39, 3.88], [7.11, 10.78, 2.09], [7.1, 3.88, 3.56]], "O": [[1.45, 6.77, 8.19], [3.55, 8.51, 9.16], [9.31, 0.84, 4.81], [1.05, 4.85, 10.34], [1.01, 9.35, 1.91], [7.95, 6.8, 0.53], [5.33, 3.31, 7.81], [8.99, 9.62, 10.09], [7.3, 5.67, 3.1], [1.09, 7.96, 10.68], [7.35, 10.02, 4.02], [5.48, 4.16, 4.52], [9.8, 3.6, 10.87], [6.47, 0.57, 0.8], [7.99, 5.22, 9.89], [11.16, 4.32, 1.39], [9.12, 3.41, 3.18], [3.94, 9.64, 4.57], [9.59, 4.65, 5.7], [6.46, 7.65, 9.63], [2.42, 10.79, 10.06], [4.61, 2.81, 0.21], [5.45, 7.66, 3.54], [0.02, 0.08, 8.85], [3.38, 5.82, 5.18], [4.38, 1.25, 9.29], [10.94, 10.87, 0.06], [6.11, 0.72, 3.31], [9.3, 7.64, 8.0], [1.78, 8.05, 5.99], [6.47, 3.09, 2.06], [11.37, 6.92, 1.57], [2.06, 0.41, 4.09], [8.9, 10.94, 1.88], [0.72, 5.41, 5.81], [6.49, 9.12, 1.42], [2.65, 6.03, 0.91], [5.85, 10.09, 6.34], [0.83, 1.88, 2.06], [10.48, 9.26, 3.8], [1.32, 1.76, 10.86], [4.65, 7.64, 6.45], [3.4, 8.81, 0.68], [9.01, 11.24, 8.13], [1.9, 4.41, 3.21], [7.16, 7.86, 5.5], [7.64, 5.54, 7.23], [8.48, 7.95, 2.84], [0.06, 2.85, 4.39], [3.31, 5.29, 7.56], [10.2, 5.09, 8.29], [9.04, 1.22, 10.45], [2.69, 2.49, 5.52], [7.67, 2.85, 5.18], [2.22, 7.34, 3.11], [3.21, 3.63, 9.72], [3.94, 0.23, 0.99], [5.37, 5.04, 9.97], [9.77, 7.14, 5.49], [6.72, 2.69, 10.1], [5.57, 6.42, 0.85], [2.32, 11.06, 7.1], [10.2, 2.15, 6.89], [3.6, 2.35, 2.78], [8.9, 9.83, 6.12]], "Ta": [[1.88, 7.76, 1.0], [8.89, 8.58, 4.66], [6.76, 7.28, 2.1], [9.69, 2.84, 5.18]], "W": [[5.46, 8.65, 5.3], [9.94, 11.17, 9.96], [9.31, 6.01, 7.06], [6.67, 6.22, 10.61], [2.06, 6.31, 6.43], [5.0, 2.94, 9.56]]}}, "density": {"method": "The volume that VASP's r²SCAN+rVV10 gave after the learned potential's quench.", "known_error": "It was 4% from the measured density (root mean square) in 45 oxide glasses and dense films.", "g_per_cm3": 7.87}, "thermal_conductivity": {"method": "Calculated by the harmonic theory of Allen and Feldman, in r²SCAN+rVV10 without spin, by our plane-wave PAW DFT code. That relaxed the cell's atoms again at its volume, to 0.003 eV/Å, and found its force constants by perturbation theory, at 500 eV and Γ. They were interpolated to 4×4×4 wavevectors, with the long-ranged forces of the Born charges. A mode's diffusivity sums its couplings to the others by the heat flux, and we gave that sum's delta function a Gaussian's standard deviation of 0.97 meV, which is four spacings of the lower half of the modes. The modes have Bose–Einstein statistics, and the structure is frozen at every temperature. Anharmonicity, the long free paths of sound waves, any electrons' heat and a film's interfaces are left out.", "known_error": "It usually reads low, and it failed its check on films. For about 55 bulk oxide glasses at room temperature, it gave a median 0.8 of the measured value, and 0.65 to 1.1 for eight in ten. About a quarter of those were measured as diffusivities, which we multiplied by our own heat capacities. For 19 oxide and nitride films the median was 0.8 too, but that range was 0.5 to 1.6, and it predicted the changes between one laboratory's films no better than assuming none. In–Zn and In–Ga–Zn oxides read 0.45 to 0.75, and no oxide of Hf or Zr could be checked. Other temperatures are nearly unchecked, and the cold values can be much lower still, as Si₃N₄'s was at 100 K.", "at_300_k_w_per_m_k": 0.587, "along_x_y_and_z_at_300_k_w_per_m_k": [0.565, 0.636, 0.559], "by_temperature_w_per_m_k": {"100 K": 0.311, "150 K": 0.414, "200 K": 0.491, "250 K": 0.547, "300 K": 0.587, "400 K": 0.637, "500 K": 0.666, "600 K": 0.683}}, "dielectric_response": {"method": "Perturbation theory in r²SCAN+rVV10 by our DFT code, on a shifted 2×2×2 mesh, with the ions' part from the harmonic modes at Γ. One soft mode can dominate that part in a cell.", "known_error": "These weren't themselves checked against measurements. In 356 oxide cells both constants were a median 2% above those of a method in VASP, whose static constant erred by about 25% against measured oxides. That one was 1.6 to 1.8 times too high for five of nine films with much La or Zr, and only 0.4 to 0.6 of the four highest measured constants, those of Nb₂O₅, SrTa₂O₆, LaLuO₃ and a bismuth borate.", "electronic_dielectric_constant": 4.98, "static_dielectric_constant": 34.9, "mean_born_charges_e": {"Bi": 4.37, "Nb": 6.23, "O": -2.57, "Ta": 6.49, "W": 6.25}}, "notes_on_the_results": {"remarks": ["One melt gave no relaxation. The relaxation stalled."]}, "run_times": ["r²SCAN+rVV10 relaxation, perturbation theory with a field and Allen–Feldman sums in our DFT code (97 atoms): 549 s on 16 vCPUs (AMD EPYC)."]}